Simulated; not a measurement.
{"step": "CpH* → (Cp)* + H*", "abbreviations": {"CpH": "cyclopentadiene, C5H6", "Cp": "cyclopentadienyl, C5H5"}, "face": "NiAl(110)", "about": "Part of a network of reactions for the thermal atomic layer deposition of NiAl on itself. The slab was cut from the crystal at rev-vdW-DF2's lattice (a = 2.881 Å), and is 6.2 Å thick, with its lowest 50% of atoms held and Al and Ni outermost. In rev-vdW-DF2 it had the lowest surface energy of 8 endings of 5 low-index faces that aren't polar, each in its smallest cell, at chemical potentials midway between those of the film's equilibria with its two neighbouring solids. In rev-vdW-DF2's tests of this slab with Cl, CO and an adatom, a finer k-mesh than the energies' moved an energy of adsorption by up to 0.02 eV (1.2%), a wider cell (where the site was the same) by 0.01 eV (1.1%), and more held layers by 0.04 eV (2.9%), where the percentages are of those energies' mean size.", "method": "Plane-wave PAW DFT in our DFT code. rev-vdW-DF2 made the structures and vibrations, from starts that learned potentials proposed, and r²SCAN+rVV10, optB88-vdW and RPBE are single points on those structures. optB88-vdW is close kin to rev-vdW-DF2, so their agreement shows little, and RPBE has no dispersion, so it binds large fragments too weakly. A star marks what is adsorbed. Each fragment is alone in its cell on a clean face, where a film that grows is crowded and rough. Energies are electronic, with no zero-point energy unless they say so. The slab is Al32Ni32, with its lowest 32 atoms held, in a cell of 0.94 nm² by 22.5 Å, with a dipole correction. Its k-mesh is 2×2 shifted for structures and 3×3 for energies, which are extrapolated from a Gaussian smearing of 0.2 eV. Each energy had a search for lower electronic states. rev-vdW-DF2's also tested for a magnet, and the other methods have spin only where it found one. Wavenumbers are with the slab held still, so by the reduced mass the stretch of a bond to one of its atoms is too low, by up to about half where that atom is much the lighter. Reactants and products are each at their lowest found, and apart, from runs that aren't among those timed here. Free molecules and solids were relaxed in rev-vdW-DF2 too, in cells and meshes of their own, and each method has one cutoff for them and the slab. Atoms count as bonded within 1.22 times the sum of their covalent radii plus 0.1 Å, and hollows of different stacking aren't told apart.", "search": "The learned potential PET-MAD began 18 scans and 40 guesses with the bonds half made, and refined the lowest, which it also tried at 24 other places. Another learned potential climbed from 32 copies of the lowest tops. DFT tried 4 of the lowest paths, and a lower one may exist. Moves between sites and conformers are taken to be faster than the step. One calculator jumped between all these structures, which is the likely cause of any warning on its trajectory's energy.", "known_errors": ["Against 15 barriers of small molecules on Ru, Rh, Ir and NiAl, derived from measurements (three are those of functionals that match molecular beams, one of them RPBE), the mean absolute error was 0.41 eV (46% of the mean size) in rev-vdW-DF2, 0.50 (55%) in r²SCAN+rVV10, 0.35 (39%) in optB88-vdW and 0.16 (18%) in RPBE. On average rev-vdW-DF2 put the 7 from the gas 0.56 eV (77%) too low, the 5 splittings on the surface 0.29 eV (31%) too low and the 3 recombinations 0.28 eV (22%) too high. In rev-vdW-DF2, 29 differences between them of over 0.2 eV (0.87 on average) were 58% off, and 86% had the right sign. So rev-vdW-DF2 missed our pass mark (0.2 eV and 25%, with differences under 50% off and 85% right in sign). RPBE met it. Trends between faces are barely tested. No measured case had a halogen, a precursor or a large ligand, or was on Mo or a silicide.", "A random 162 steps were searched again on PET-MAD alone, about three times as hard and from another seed. In rev-vdW-DF2 its top was over 0.1 eV lower (about 14% of a typical barrier) in 24, and that much higher in 11. Only 10 of the lower ones were converged saddles that lead to the products, and those were at most 0.5 eV lower.", "As a test of the program alone, VASP made r²SCAN+rVV10 single points on the same structures for 1099 steps of smaller fragments without spin. Its barriers differed from our DFT code's by a mean 0.004 eV (0.6% of their mean size), and by at most 0.03."], "outcome": "The top is a saddle that was converged on DFT's forces, with a negative curvature along its mode. DFT relaxations from its two sides gave the structures before and after it. Those could stop at 0.05 eV/Å, so either may be a shelf and no true minimum.", "top_above_the_reactants_eV": {"rev-vdW-DF2": 0.66, "r²SCAN+rVV10": 0.86, "optB88-vdW": 0.53, "RPBE": 0.48, "range": "0.38 eV, 60% of their mean size (0.33 eV without RPBE)"}, "top_above_the_free_molecule_eV": {"rev-vdW-DF2": -0.01, "r²SCAN+rVV10": -0.08, "optB88-vdW": 0.01, "RPBE": 0.99, "range": "1.07 eV, 393% of their mean size (0.09 eV without RPBE)", "signs": "differ, but only by RPBE's"}, "reaction_energy_eV": {"rev-vdW-DF2": -0.25, "r²SCAN+rVV10": -0.38, "optB88-vdW": -0.22, "RPBE": -0.1, "range": "0.28 eV, 118% of their mean size (0.16 eV without RPBE)", "signs": "agree"}, "rates": {"about": "By transition-state theory, at kT/h over the highest in free energy of the top and the two sides, with no tunnelling, diffusion or count of equivalent paths. Where two fragments meet, a constant is per site, and is to be multiplied by both coverages. The adsorbate's atoms vibrate harmonically on a rigid slab, with imaginary modes and those under 50 cm⁻¹ raised to that, which understates the entropy of what is loosely bound.", "°C": [200, 300, 400], "forward": {"rev-vdW-DF2_zero_point_change_to_the_top_eV": -0.18, "rev-vdW-DF2_prefactor_over_the_top_at_300_°C_per_s": "1.7e+14", "log10_rate_constant_per_s": {"rev-vdW-DF2": [9.0, 10.0, 10.7], "r²SCAN+rVV10": [6.9, 8.3, 9.3], "optB88-vdW": [10.4, 11.1, 11.7], "RPBE": [10.9, 11.6, 12.1], "range": [4.0, 3.3, 2.8], "range_without_RPBE": [3.5, 2.8, 2.4]}}, "backward": {"rev-vdW-DF2_zero_point_change_to_the_top_eV": -0.03, "rev-vdW-DF2_prefactor_over_the_top_at_300_°C_per_s": "1.3e+14", "log10_rate_constant_per_s": {"rev-vdW-DF2": [4.5, 6.3, 7.5], "r²SCAN+rVV10": [1.2, 3.5, 5.1], "optB88-vdW": [6.3, 7.7, 8.7], "RPBE": [8.2, 9.3, 10.1], "range": [7.0, 5.8, 5.0], "range_without_RPBE": [5.1, 4.2, 3.6]}}, "from_the_gas": {"about": "Of an ideal gas that is trapped at every collision, and then either leaves or takes this step, on 15 sites a nm².", "collisions_per_site_and_s_at_10_Pa": [9900.0, 9000.0, 8300.0], "log10_chance_per_collision": {"rev-vdW-DF2": [-2.2, -2.3, -2.3], "r²SCAN+rVV10": [-1.4, -1.7, -1.8], "optB88-vdW": [-2.3, -2.4, -2.4], "RPBE": [-12.8, -11.1, -9.8], "range": [11.4, 9.4, 8.0], "range_without_RPBE": [0.9, 0.7, 0.6]}}}, "in_rev-vdW-DF2": {"apart": {"CpH*": "C to 1 Al and 1 Ni (×2); C to 1 Ni (×2)", "(Cp)*": "C to 1 Ni (×2); C to 1 Al; C to 1 Al and 1 Ni (×2)", "H*": "H to 1 Al and 2 Ni"}, "along_the_path": {"before": {"eV_against_the_top_on_the_structures_mesh": -0.5, "parting_C7–H9_Å": 1.11, "bonded": "no bond to the slab"}, "top": {"eV_against_the_top_on_the_structures_mesh": 0.0, "parting_C7–H9_Å": 1.57, "bonded": "C to 1 Al; H to 1 Ni"}, "after": {"eV_against_the_top_on_the_structures_mesh": -0.8, "parting_C7–H9_Å": 2.87, "bonded": "C to 1 Al (×2); C to 1 Ni; H to 1 Al and 2 Ni"}}, "at_the_top": {"bonds_to_the_slab_Å": {"C1–Al(s)": [2.55], "H9–Ni(s)": [1.61]}, "own_bonds_Å": {"C1–C3": 1.45, "C3–C5": 1.39, "C5–C7": 1.44, "C1–C10": 1.4, "C7–C10": 1.43}, "bader_charge_e": -0.33, "bader_charges_e": {"C1": -0.22, "C3": -0.1, "C5": -0.11, "C7": -0.07, "C10": -0.05}, "work_function_eV": {"clean": 4.89, "with_it": 4.44}, "d_band_centre_of_the_bonded_atoms_when_clean_eV": -1.53, "largest_move_of_a_slab_atom_Å": 0.11, "wavenumbers_cm-1": "523i 50 59 63 134 151 322 483 523 600 662 742 804 813 823 833 846 960 1005 1020 1049 1093 1119 1242 1322 1344 1427 1441 3105 3109 3118 3127 3134", "structure_Å": "C1 0.00 0.00 2.57; H2 -1.04 -0.31 2.56; C3 0.46 1.38 2.57; H4 -0.19 2.25 2.49; C5 1.82 1.38 2.84; H6 2.46 2.26 2.95; C7 2.26 0.02 2.93; H8 3.24 -0.30 3.31; H9 2.61 -0.18 1.41; C10 1.10 -0.81 2.88; H11 1.09 -1.90 2.95; Al(s) 0.25 -0.55 0.10; Ni(s) 2.78 -0.50 -0.16"}}, "notes": ["In RPBE the reactant lies above the free molecule at this structure, so that method's rates here mean little.", "No barrier was sought between the gas and its adsorbed state."], "run_times": ["a search for a fragment's poses with the learned potential PET-MAD (75 atoms): 558 s on 16 vCPUs (AMD EPYC).", "a search for a step's saddles with the learned potential PET-MAD (75 atoms): 544 s on 16 vCPUs (AMD EPYC).", "rev-vdW-DF2 search for a saddle and its ends in our DFT code, with the learned potential PET-MAD choosing the steps, 2 runs (75 atoms): 286 to 711 s each on 16 vCPUs (AMD EPYC).", "rev-vdW-DF2 relaxation of a slab in our DFT code (64 atoms): 23 s on 16 vCPUs (AMD EPYC).", "rev-vdW-DF2 single point on a slab in our DFT code, with a search for lower electronic states, 3 runs (64 to 75 atoms): 11 to 195 s each on 16 vCPUs (AMD EPYC).", "r²SCAN+rVV10 single point on a slab in our DFT code, with a search for lower electronic states, 2 runs (64 to 75 atoms): 71 to 111 s each on 16 vCPUs (AMD EPYC).", "optB88-vdW single point on a slab in our DFT code, with a search for lower electronic states, 2 runs (64 to 75 atoms): 18 to 42 s each on 16 vCPUs (AMD EPYC).", "RPBE single point on a slab in our DFT code, with a search for lower electronic states, 2 runs (64 to 75 atoms): 17 to 29 s each on 16 vCPUs (AMD EPYC).", "searches for saddles and their ends with a learned potential, and not DFT (75 atoms): 11 s on one shared H100.", "rev-vdW-DF2 force constants of an adsorbate by finite differences in our DFT code, 2 runs (75 atoms): 308 to 515 s each on 16 vCPUs (AMD EPYC)."]}